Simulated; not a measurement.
{"step": "CH3NCH* → CH3NC* + H*", "face": "CsCl-type RuSi(110)", "about": "Part of a network of reactions for the thermal atomic layer deposition of RuSi on itself. The slab was cut from the crystal at rev-vdW-DF2's lattice (a = 2.931 Å), and is 6.3 Å thick, with its lowest 50% of atoms held and Ru and Si outermost. In rev-vdW-DF2 it had the lowest surface energy of 8 endings of 5 low-index faces that aren't polar, each in its smallest cell, at chemical potentials midway between those of the film's equilibria with its two neighbouring solids. In rev-vdW-DF2's tests of this slab with Cl, CO and an adatom, a finer k-mesh than the energies' moved an energy of adsorption by up to 0.03 eV (1.5%), a wider cell (where the site was the same) by 0.02 eV (1.1%), and more held layers by 0.04 eV (2.2%), where the percentages are of those energies' mean size. The film is taken to be this form of the crystal, though it may grow in another, or be amorphous.", "method": "Plane-wave PAW DFT in our DFT code. rev-vdW-DF2 made the structures and vibrations, from starts that learned potentials proposed, and r²SCAN+rVV10, optB88-vdW and RPBE are single points on those structures. optB88-vdW is close kin to rev-vdW-DF2, so their agreement shows little, and RPBE has no dispersion, so it binds large fragments too weakly. A star marks what is adsorbed. Each fragment is alone in its cell on a clean face, where a film that grows is crowded and rough. Energies are electronic, with no zero-point energy unless they say so. The slab is Ru32Si32, with its lowest 32 atoms held, in a cell of 0.97 nm² by 25 Å, with a dipole correction. Its k-mesh is 2×2 shifted for structures and 3×3 for energies, which are extrapolated from a Gaussian smearing of 0.2 eV. Each energy had a search for lower electronic states. rev-vdW-DF2's also tested for a magnet, and the other methods have spin only where it found one. Wavenumbers are with the slab held still, so by the reduced mass the stretch of a bond to one of its atoms is too low, by up to about half where that atom is much the lighter. Reactants and products are each at their lowest found, and apart, from runs that aren't among those timed here. Atoms count as bonded within 1.22 times the sum of their covalent radii plus 0.1 Å, and hollows of different stacking aren't told apart.", "search": "The learned potential PET-MAD began 18 scans and 40 guesses with the bonds half made, and refined the lowest, which it also tried at 24 other places. Another learned potential climbed from 32 copies of the lowest tops. DFT tried 3 of the lowest paths, and a lower one may exist. Moves between sites and conformers are taken to be faster than the step. One calculator jumped between all these structures, which is the likely cause of any warning on its trajectory's energy.", "known_errors": ["Against 15 barriers of small molecules on Ru, Rh, Ir and NiAl, derived from measurements (three are those of functionals that match molecular beams, one of them RPBE), the mean absolute error was 0.41 eV (46% of the mean size) in rev-vdW-DF2, 0.50 (55%) in r²SCAN+rVV10, 0.35 (39%) in optB88-vdW and 0.16 (18%) in RPBE. On average rev-vdW-DF2 put the 7 from the gas 0.56 eV (77%) too low, the 5 splittings on the surface 0.29 eV (31%) too low and the 3 recombinations 0.28 eV (22%) too high. In rev-vdW-DF2, 29 differences between them of over 0.2 eV (0.87 on average) were 58% off, and 86% had the right sign. So rev-vdW-DF2 missed our pass mark (0.2 eV and 25%, with differences under 50% off and 85% right in sign). RPBE met it. Trends between faces are barely tested. No measured case had a halogen, a precursor or a large ligand, or was on Mo or a silicide.", "A random 162 steps were searched again on PET-MAD alone, about three times as hard and from another seed. In rev-vdW-DF2 its top was over 0.1 eV lower (about 14% of a typical barrier) in 24, and that much higher in 11. Only 10 of the lower ones were converged saddles that lead to the products, and those were at most 0.5 eV lower.", "As a test of the program alone, VASP made r²SCAN+rVV10 single points on the same structures for 1099 steps of smaller fragments without spin. Its barriers differed from our DFT code's by a mean 0.004 eV (0.6% of their mean size), and by at most 0.03."], "outcome": "The top is a saddle that was converged on DFT's forces, with a negative curvature along its mode. DFT relaxations from its two sides gave the structures before and after it. Those could stop at 0.05 eV/Å, so either may be a shelf and no true minimum.", "top_above_the_reactants_eV": {"rev-vdW-DF2": 0.98, "r²SCAN+rVV10": 0.9, "optB88-vdW": 1.05, "RPBE": 1.16, "range": "0.26 eV, 25% of their mean size (0.15 eV without RPBE)"}, "reaction_energy_eV": {"rev-vdW-DF2": 0.19, "r²SCAN+rVV10": 0.11, "optB88-vdW": 0.19, "RPBE": -0.08, "range": "0.27 eV, 189% of their mean size (0.08 eV without RPBE)", "signs": "differ, but only by RPBE's"}, "rates": {"about": "By transition-state theory, at kT/h over the highest in free energy of the top and the two sides, with no tunnelling, diffusion or count of equivalent paths. Where two fragments meet, a constant is per site, and is to be multiplied by both coverages. The adsorbate's atoms vibrate harmonically on a rigid slab, with imaginary modes and those under 50 cm⁻¹ raised to that, which understates the entropy of what is loosely bound.", "°C": [200, 300, 400], "forward": {"rev-vdW-DF2_zero_point_change_to_the_top_eV": -0.15, "rev-vdW-DF2_prefactor_over_the_top_at_300_°C_per_s": "3.8e+12", "log10_rate_constant_per_s": {"rev-vdW-DF2": [3.7, 5.3, 6.4], "r²SCAN+rVV10": [4.5, 6.0, 7.0], "optB88-vdW": [2.9, 4.7, 5.9], "RPBE": [1.7, 3.7, 5.1], "range": [2.8, 2.3, 1.9], "range_without_RPBE": [1.6, 1.3, 1.1]}}, "backward": {"rev-vdW-DF2_zero_point_change_to_the_top_eV": -0.01, "rev-vdW-DF2_prefactor_over_the_top_at_300_°C_per_s": "3.6e+10", "log10_rate_constant_per_s": {"rev-vdW-DF2": [2.2, 3.6, 4.6], "r²SCAN+rVV10": [2.3, 3.7, 4.7], "optB88-vdW": [1.5, 3.0, 4.1], "RPBE": [-2.6, -0.3, 1.3], "range": [4.9, 4.0, 3.4], "range_without_RPBE": [0.8, 0.7, 0.6]}}}, "in_rev-vdW-DF2": {"apart": {"CH3NCH*": "C to 1 Ru; N to 1 Ru", "CH3NC*": "C to 1 Ru", "H*": "H to 1 Ru"}, "along_the_path": {"before": {"eV_against_the_top_on_the_structures_mesh": -0.27, "parting_C1–H2_Å": 1.15, "bonded": "C to 2 Ru and 1 Si; N to 1 Ru"}, "top": {"eV_against_the_top_on_the_structures_mesh": 0.0, "parting_C1–H2_Å": 1.61, "bonded": "C to 2 Ru and 1 Si; H to 1 Ru; N to 1 Ru"}, "after": {"eV_against_the_top_on_the_structures_mesh": -0.25, "parting_C1–H2_Å": 2.43, "bonded": "C to 2 Ru and 1 Si; H to 1 Ru; N to 1 Ru"}}, "at_the_top": {"bonds_to_the_slab_Å": {"C1–Si(s)": [1.87], "C1–Ru(s)": [2.13, 2.17], "H2–Ru(s)": [1.68], "N3–Ru(s)": [2.26]}, "own_bonds_Å": {"C1–N3": 1.32, "N3–C4": 1.45, "C4–H5": 1.1, "C4–H6": 1.11, "C4–H7": 1.1}, "bader_charge_e": -1.02, "bader_charges_e": {"C1": -0.32, "H2": -0.06, "N3": -1.05, "C4": 0.34, "H5": 0.03, "H6": 0.01, "H7": 0.03}, "work_function_eV": {"clean": 5.14, "with_it": 4.73}, "d_band_centre_of_the_bonded_atoms_when_clean_eV": -1.33, "largest_move_of_a_slab_atom_Å": 0.29, "wavenumbers_cm-1": "703i 121 134 196 272 289 340 491 510 696 934 1057 1103 1343 1411 1425 1431 1790 2878 2953 3028", "structure_Å": "C1 0.00 0.00 1.16; H2 1.35 0.77 1.60; N3 -0.23 -0.97 2.02; C4 0.73 -1.39 3.03; H5 0.58 -0.76 3.93; H6 1.78 -1.28 2.69; H7 0.54 -2.43 3.30; Si(s) -1.23 0.84 0.02; Ru(s) -0.02 -1.77 -0.08; Ru(s) 1.66 0.57 -0.04"}}, "run_times": ["a search for a fragment's poses with the learned potential PET-MAD (71 atoms): 319 s on 16 vCPUs (Intel Xeon).", "a search for a step's saddles with the learned potential PET-MAD (71 atoms): 581 s on 16 vCPUs (Intel Xeon).", "rev-vdW-DF2 search for a saddle and its ends in our DFT code, with the learned potential PET-MAD choosing the steps (71 atoms): 498 s on 16 vCPUs (AMD EPYC).", "rev-vdW-DF2 relaxation of a slab in our DFT code (64 atoms): 22 s on 16 vCPUs (AMD EPYC).", "rev-vdW-DF2 single point on a slab in our DFT code, with a search for lower electronic states, 3 runs (64 to 71 atoms): 13 to 265 s each on 16 vCPUs (AMD EPYC).", "r²SCAN+rVV10 single point on a slab in our DFT code, with a search for lower electronic states, 2 runs (64 to 71 atoms): 79 to 89 s each on 16 vCPUs (AMD EPYC).", "optB88-vdW single point on a slab in our DFT code, with a search for lower electronic states, 2 runs (64 to 71 atoms): 22 to 36 s each on 16 vCPUs (AMD EPYC).", "RPBE single point on a slab in our DFT code, with a search for lower electronic states, 2 runs (64 to 71 atoms): 19 to 84 s each on 16 vCPUs (AMD EPYC).", "searches for saddles and their ends with a learned potential, and not DFT (71 atoms): 6 s on one shared H100.", "rev-vdW-DF2 force constants of an adsorbate by finite differences in our DFT code, 2 runs (71 atoms): 273 to 676 s each on 16 vCPUs (Intel Xeon)."]}